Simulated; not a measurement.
{"formula": "Co3O2F4", "space_group": "P2_1/c", "property": "effective masses", "method": {"name": "r²SCAN+U without spin–orbit coupling or phonons, as the bare bands' conductivity masses, averaged over each edge's carriers at 300 K", "program": "The DFT code and BoltzTraP2 26.3.1"}, "notes": ["A carrier's mass is the harmonic mean over directions.", "The distance to the next band is the least at one k-point, among the states within 0.1 eV of the edge.", "The moments are held in their order, which a real crystal may have lost at 300 K. Another order, even of nearly the same energy, can halve or double a heavy mass.", "Values are capped at 50 mₑ. A heavier mass is only rough, and the interpolation's noise can make it far too light.", "These masses can depend strongly on the U, and with the same U two codes differed by a quarter in one of our tests. Real carriers in such a crystal may hop as small polarons, which are left out.", "Coordinates of k are in the reciprocal axes of the conventional cell.", "The remaining notes are on the crystal's structure and ground state.", "In our tests on five chlorides and bromides, the gap in r²SCAN with a U was up to 1.5 eV too narrow. We have tested no fluoride, whose gap may be several eV too narrow.", "r²SCAN+U can choose the wrong magnetic order, or give one to a crystal that really has none."], "caution": "Some of these results are doubtful; see the notes after them.", "values": {"electron_mass_mₑ": 17, "electron_masses_by_direction_mₑ": {"along b": 8.6, "at 8° from a": 22, "at 8° from the normal to the ab plane": "over 50"}, "electron_density_of_states_mass_mₑ": 17, "effective_density_of_conduction_states_at_300_K_per_cm3": 1.7e+21, "conduction_bottom_at": "near k = (0.3, 0.33, −0.5)", "distance_to_the_next_conduction_band_of_its_spin_eV": 0.03, "hole_mass_mₑ": 11, "hole_masses_by_direction_mₑ": {"at 3° from c": 7.0, "along b": 13, "at 3° from the normal to the bc plane": 19}, "hole_density_of_states_mass_mₑ": 15, "effective_density_of_valence_states_at_300_K_per_cm3": 1.4e+21, "valence_top_at": "near k = (0.24, 0.21, −0.29)", "distance_to_the_next_valence_band_of_its_spin_eV": 0.05}, "structure": {"cell": {"a": 4.547, "b": 4.616, "c": 10.301, "beta": 115.88}, "sites": [["Co", "2a", 0, 0, 0], ["Co", "4e", 0.2872, 0.0374, 0.3265], ["O", "4e", 0.033, 0.1831, 0.8336], ["F", "4e", 0.3029, 0.6865, -0.0004], ["F", "4e", 0.3832, 0.2262, 0.1692]], "relaxed_in": "r²SCAN+U (U = 2.3 eV on Co)", "starting_structure": "a calculated one from the Materials Project"}, "ground_state": {"method": "r²SCAN+U", "program": "dft", "energy_above_hull_meV_per_atom": 76, "magnetic_order": "antiferromagnetic", "kind_of_order_is_decided_in_this_method": false}, "notes_on_the_results": {"notes": ["Electrons, whose edge lies at a point near k = (0.3, 0.33, −0.5): 8.58 mₑ along b, 21.7 at 8° from a and 59 at 8° from the normal to the ab plane, with a harmonic mean of 16.7. Their density-of-states mass, with all bands and valleys, is 16.9 mₑ. At the edge's own wavevector, the next band of its spin lies 0.21 eV higher. Among the states within 0.1 eV of the edge, that vertical distance falls to about 0.03 eV.", "The valence band comes within 0.02 eV of its top at a point near k = (0.23, 0.21, −0.29) too.", "HSE06 puts the valence top near k = (0.33, 0.38, −0.5), so the holes' masses may differ from these.", "The gap of these bands, 1.40 eV, is well under HSE06's, 2.51, but HSE06 can overstate the gaps of such compounds, so either may be the nearer."], "on_the_method": {"known_error": "We have no test on magnets or on bands as narrow as its electrons' and holes', whose masses depend strongly on the functional and the U, and whose real carriers often hop as small polarons."}}, "run_times": {"this_property": ["r²SCAN+U single point with band energies, 6 runs (18 atoms, 196 k-points, spin-polarised): from 22 s (bands at 2 k-points) to 2.3 min (bands at 146 k-points) on 16 vCPUs (AMD EPYC), summing to 6.2 min.", "BoltzTraP2, band interpolation and Boltzmann transport (18 atoms, 12 bands, 518 irreducible k-points): 16 s on 4 vCPUs (AMD EPYC).", "Together these used 1.7 vCPU-hours."]}}